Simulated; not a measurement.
{"formula": "GaAl3N4", "space_group": "Cm", "property": "point defect", "of": {"defect": "Al vacancy", "site": ["Al", "2a", 0.7503, 0, 0.0836]}, "method": {"name": "HSE06 supercell at one k-point, with the atoms held where r²SCAN left them after a search in PBEsol, and corrected for its size", "program": "VASP 6.6.1, with our DFT code for the band gap and the permittivities, and pydefect 0.10.1 for the correction", "known_error": "This sort of defect wasn't checked systematically, but donors' levels deeper than 0.1 eV were 0.3 eV from measured ones on average, and anion vacancies' 0.5 eV; it binds localised holes less deeply than our study in r²SCAN, by up to 2 eV in the widest gaps."}, "notes": ["VASP then ran HSE06 on six of the defect's structures and on the perfect cell, with the atoms held. Those are the states that were stable in r²SCAN or might become so, and the hybrid hasn't tested any other charge. The valence-band top is the perfect cell's highest level, moved by r²SCAN's step from its k-point to the true top, and the gap of 4.9 eV is HSE06's by our DFT code.", "At a charge of −1 or above, the vacancy's holes can bond the anions around it in many ways. So further starting structures brought those anions together, or moved one towards the empty site. The most promising new structures, if any, were also relaxed in r²SCAN, and count where it finds them clearly lower. A still lower one isn't ruled out.", "The remaining notes are on the crystal's structure and ground state.", "The gap in r²SCAN is typically 20 to 30% too narrow, by our tests."], "caution": "Some of these results are doubtful; see the notes after them.", "structure": {"cell": {"a": 11.437, "b": 3.125, "c": 5.41, "beta": 118.23}, "sites": [["Ga", "2a", 0, 0, 0], ["Al", "2a", 0.2479, 0, 0.5825], ["Al", "2a", 0.4992, 0, 0.4999], ["Al", "2a", 0.7503, 0, 0.0836], ["N", "2a", 0.1937, 0, 0.1936], ["N", "2a", 0.4357, 0, 0.7633], ["N", "2a", 0.6886, 0, 0.6899], ["N", "2a", 0.9389, 0, 0.2791]], "relaxed_in": "r²SCAN", "starting_structure": "an ordered model of a disordered alloy, made by putting other elements into a structure from the Materials Project or the Crystallography Open Database and relaxing it with the learned potential PET-OMat"}, "values": {"host_band_gap_eV": 4.89, "stable_charges": null, "transition_levels": [{"charges": "+3/+1", "above_valence_band_eV": null, "below_conduction_band_eV": null}, {"charges": "+1/-2", "above_valence_band_eV": null, "below_conduction_band_eV": null}, {"charges": "-2/-3", "above_valence_band_eV": 2.75, "below_conduction_band_eV": 2.14}]}, "ground_state": {"method": "r²SCAN", "program": "our DFT code", "energy_above_hull_meV_per_atom": 5, "magnetic_order": "none"}, "notes_on_the_results": {"notes": ["Charges from +3 to −3 were calculated, in a supercell of 64 atoms whose images lie 9.7 Å apart. There, at one mean-value k-point, away from Γ, VASP relaxed 49 defect structures with PBEsol, and then, with r²SCAN, the best at each charge that the defect held. A relaxation stops, often at its first step in the second functional, once it is predicted to gain under 4 meV more in the first or 8 meV in the second, and that gain is counted. One that runs out of steps may have up to 50 meV left. The size correction (after Kumagai and Oba) uses a static permittivity of 8.1 to 9.4 by axis. Of three sites it is on the one that is lowest at a charge of −3, by 0.11 and 0.22 eV in PBEsol. Its other charges were started only there, and on another site its levels may differ.", "As the Fermi level rises through the gap, the defect's charge seems to go from +3 to +1, then −2, then −3. (+3/+1) isn't settled, and came out 1.38 eV above the valence-band top and 3.51 eV below the conduction-band bottom. It takes more than one electron at once, but there the charge +2 lies 0.05 eV higher, so near that a negative U isn't shown. (+1/−2) isn't settled: at a charge of 0, a further hole may well be held like the one before it, but this method can't show by how much. The charge of +1 may not be stable at all, since the state at a charge of −1 may lie lower. (−2/−3) lies 2.75 eV above the valence-band top and 2.14 eV below the conduction-band bottom.", "Counting from the valence-band top, the study from r²SCAN's energies, in the same gap, has (+3/−2) unsettled at 1.30 eV; (−2/−3) at 3.08 eV. That study's energy at a charge of −2 isn't plain r²SCAN's, whose self-interaction tends to spread a carrier. The trapped hole's energy is taken from its orbital, as calculated in the same structure without that carrier. Not all of that study's levels are settled.", "At a charge of −3, its 4 nearest N (at first 1.90 Å away) move about 0.25 Å outwards. At a charge of −2, with one unpaired electron and 74% of the atoms' spin on one N, its 4 nearest N (at first 1.90 Å away) move about 0.25 Å outwards. At a charge of +1, one N atom nearby moves 2.1 Å, into the empty site, and then has 3 N at 1.56 to 1.60 Å. At a charge of +3, one N atom nearby moves 2.0 Å, into the empty site, and then has 3 N at 1.53 to 1.58 Å.", "At a charge of +2, HSE06 leaves a force of 0.7 eV/Å, net of any in the perfect cell, on an atom of a localised state that misses being stable by 0.05 eV, so that state might gain up to some tenths of an eV by relaxing. With self-interaction taken out, the study in r²SCAN traps a hole 3.08 eV from the valence-band top, at a charge of −2. Methods can differ by half an eV or more on such a carrier, even on one structure.", "These further numbers aren't settled. By HSE06's own states, at +3, +2, +1, −2 and −3, (+1/−2) lies 1.39 eV above the valence-band top.", "At a charge of +1 and +3 it has in effect become N on Al's site beside a vacancy of N. No barrier to that change was calculated, so a plain vacancy may persist, with other levels. Only the nearest neighbours are listed, so longer bonds may be left out.", "HSE06 often makes so wide a gap too narrow, by a few tenths of an eV or, in the widest, by over 2 eV, so levels may lie further from one edge or both than is given, and one just inside the true gap may be missed.", "Another form of this crystal is 3 meV per atom lower, so this one may be unstable to a distortion that this supercell can't hold."]}, "run_times": {"this_property": ["Our DFT code, r²SCAN single point (8 atoms, 120 k-points): 4 s on 4 vCPUs (Intel Xeon 6975P-C).", "Our DFT code, HSE06 single point (8 atoms, 72 k-points): 10 s on 16 vCPUs (AMD EPYC).", "Our DFT code, r²SCAN single point with band energies (8 atoms, 243 k-points, bands at 4 k-points): 7 s on 4 vCPUs (AMD EPYC 9R45).", "Our DFT code, r²SCAN DFPT Γ-point phonons, permittivity and Born charges with their ground state (8 atoms, 120 k-points, further k-points of its own for the field's response): 43 s on 4 vCPUs (Intel Xeon Platinum 8488C).", "pydefect, finite-size charge corrections, 65 runs: 2 to 4 s each on 4 vCPUs, summing to 2.5 min.", "Its runs, timed or not, include those on the perfect crystal, and the semilocal search for the defect's structures."]}}